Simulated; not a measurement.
{"series": "Films of CaCu4In (space group F-43m) with diffuse faces", "what_changes": "the face and the current's direction", "about": "These values are gathered from the members' own records, and the series may have further members that aren't given here. A pair of members is compared in the methods that have both. The methods disagree on it if two put it in opposite orders, each by more than any stated margin, and it's otherwise too close to tell if one is within that margin. Signs are counted likewise. A percentage is null where the mean size is within the margin. Agreement between methods doesn't show that they're right.", "quantities": [{"quantity": "the resistivity at 10 nm and 295 K, in µΩ cm", "methods_and_checks": ["Plane-wave PAW DFT, on perfect crystals, each at its functional's own 0 K lattice. Each film or square line is a flawless single crystal at 295 K, with the bulk's bands, and with walls that are assumed to scatter every electron diffusely. Grain boundaries, liners, surface states and confinement are left out, so the narrowest widths only show that model's limit. It's solved in the relaxation-time approximation, in which each state takes the transport time of the nearest patch of the Fermi surface in the bulk's full Boltzmann solution for scattering by phonons. A mean is over 192 evenly spread orientations, as for long grains in series. This model passed its lab check on elemental metals' films. With diffuse faces the main method differed from 16 measured rises in resistivity of thin single-crystal films, of 6 elemental metals and nearly all from one laboratory, by 39% on average (12 too low), where our limit for passing is 50%, and gave about half of the one magnet's. It differed from 12 less certain values by a factor of 1.5 on average. An earlier study of this model missed a stricter limit on more films. Lines are unchecked. No compound has a firm check. The indices count a conventional cell whose a, b and c are 7.19, 7.19 and 7.19 Å."], "members": [{"member": "(001), with the current along [110]", "r²SCAN": 18.7, "PBEsol": 17.6, "RPBE": 19.8, "r²SCAN with spin–orbit coupling": 19.0}, {"member": "(001), with the current at right angles to [110]", "r²SCAN": 18.7, "PBEsol": 17.6, "RPBE": 19.8, "r²SCAN with spin–orbit coupling": 19.0}, {"member": "(110), with the current along [1-10]", "r²SCAN": 22.1, "PBEsol": 20.8, "RPBE": 23.1, "r²SCAN with spin–orbit coupling": 22.4}, {"member": "(110), with the current at right angles to [1-10]", "r²SCAN": 20.8, "PBEsol": 19.8, "RPBE": 21.6, "r²SCAN with spin–orbit coupling": 21.1}, {"member": "(111), with the current along [10-1]", "r²SCAN": 20.6, "PBEsol": 19.3, "RPBE": 21.6, "r²SCAN with spin–orbit coupling": 20.9}, {"member": "(111), with the current at right angles to [10-1]", "r²SCAN": 20.6, "PBEsol": 19.3, "RPBE": 21.6, "r²SCAN with spin–orbit coupling": 20.9}], "agreement": {"margin": 0.2, "all methods": {"on_each_member's_sign": {"agree": 6, "disagree": 0}, "on_each_pair's_order": {"agree": 11, "disagree": 0, "too_close_to_tell": 4}}, "PBEsol against r²SCAN": {"on_each_member's_sign": {"agree": 6, "disagree": 0}, "on_each_pair's_order": {"agree": 11, "disagree": 0, "too_close_to_tell": 4}, "mean_difference": -1.18, "mean_absolute_difference_as_percent_of_the_mean_size": 5.8, "mean_absolute_difference_in_changes_between_members_as_percent_of_their_mean_size": 9.9}, "RPBE against r²SCAN": {"on_each_member's_sign": {"agree": 6, "disagree": 0}, "on_each_pair's_order": {"agree": 11, "disagree": 0, "too_close_to_tell": 4}, "mean_difference": 1.0, "mean_absolute_difference_as_percent_of_the_mean_size": 4.9, "mean_absolute_difference_in_changes_between_members_as_percent_of_their_mean_size": 7.7}, "r²SCAN with spin–orbit coupling against r²SCAN": {"on_each_member's_sign": {"agree": 6, "disagree": 0}, "on_each_pair's_order": {"agree": 11, "disagree": 0, "too_close_to_tell": 4}, "mean_difference": 0.3, "mean_absolute_difference_as_percent_of_the_mean_size": 1.5, "mean_absolute_difference_in_changes_between_members_as_percent_of_their_mean_size": 0.0}}}]}